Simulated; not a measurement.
{"formula": "C15H19BBr2Fe", "space_group": "P-1", "property": "Mössbauer parameters", "of": {"nucleus": "57Fe"}, "method": {"name": "r²SCAN+rVV10", "program": "dft", "known_error": "In our tests its isomer shifts missed 37 measured ones by 0.07 mm/s on average, and its splittings were typically a quarter off, but far more in FeSi, FeP and FeSe and where d orbitals are nearly degenerate."}, "notes": ["The parameters are for atoms at rest. Velocities are for the γ ray of 14.41 keV. The splitting has the sign of eQVzz, for the excited level's tabulated quadrupole moment Q of +160 mb (Stone, IAEA, INDC(NDS)-0833, 2021).", "The isomer shift is against α-iron, at room temperature, from the density at the nucleus by a straight line that is fitted to the measured shifts of 37 sites.", "The remaining notes are on the crystal's structure and ground state.", "In a crystal of molecules, the gap in r²SCAN+rVV10 was typically 35 to 45% narrower than by G₀W₀ in our tests."], "values": {"sites": {"Fe": {"isomer_shift_mm_per_s": 0.4, "quadrupole_splitting_mm_per_s": 1.75, "Vzz_1e21_V_per_m2": 10.1, "asymmetry": 0.5, "Vzz_axis": "at 36° to its shortest bond (to C)"}}}, "structure": {"cell": {"a": 7.046, "b": 8.55, "c": 12.838, "alpha": 94.2, "beta": 91.65, "gamma": 106.12}, "sites": [["Fe", "2i", 0.0999, 0.1239, 0.2643], ["B", "2i", 0.1393, 0.6341, 0.7472], ["C", "2i", 0.0927, 0.0242, 0.6453], ["C", "2i", 0.0993, 0.8601, 0.6276], ["C", "2i", 0.1424, 0.0759, 0.7535], ["C", "2i", 0.1555, 0.8071, 0.7255], ["C", "2i", 0.179, 0.9434, 0.803], ["C", "2i", 0.2696, 0.2533, 0.0495], ["C", "2i", 0.2719, 0.8981, 0.1101], ["C", "2i", 0.3038, 0.2065, 0.1566], ["C", "2i", 0.3064, 0.0474, 0.1837], ["C", "2i", 0.3497, 0.0571, 0.2941], ["C", "2i", 0.3492, 0.3153, 0.2504], ["C", "2i", 0.3683, 0.9196, 0.3546], ["C", "2i", 0.3752, 0.2224, 0.3354], ["C", "2i", 0.374, 0.4947, 0.2569], ["C", "2i", 0.42, 0.2838, 0.4475], ["H", "2i", 0.0496, 0.0962, 0.5882], ["H", "2i", 0.065, 0.7844, 0.5545], ["H", "2i", 0.1444, 0.1937, 0.7912], ["H", "2i", 0.1583, 0.8922, 0.0492], ["H", "2i", 0.1793, 0.149, -0.0006], ["H", "2i", 0.2183, 0.9421, 0.8847], ["H", "2i", 0.1931, 0.3481, 0.0516], ["H", "2i", 0.2239, 0.7869, 0.1506], ["H", "2i", 0.2612, 0.8048, 0.3255], ["H", "2i", 0.2776, 0.5267, 0.199], ["H", "2i", 0.3455, 0.9423, 0.4374], ["H", "2i", 0.3417, 0.5403, 0.3341], ["H", "2i", 0.368, 0.3908, 0.4663], ["H", "2i", 0.35, 0.1907, 0.4989], ["H", "2i", 0.4074, 0.8947, 0.0713], ["H", "2i", 0.4095, 0.3003, 0.012], ["H", "2i", 0.4204, 0.6817, 0.5333], ["H", "2i", 0.4734, 0.4393, 0.7576], ["H", "2i", 0.516, 0.9029, 0.3482], ["Br", "2i", 0.0891, 0.4616, 0.6352], ["Br", "2i", 0.1699, 0.5698, 0.8865]], "relaxed_in": "r²SCAN+rVV10", "starting_structure": "a measured one from the Crystallography Open Database"}, "ground_state": {"method": "r²SCAN+rVV10", "program": "dft", "energy_above_hull_meV_per_atom": 105, "magnetic_order": "none"}, "notes_on_the_results": {"notes": ["By Löwdin's projections, Fe's d orbitals hold 6.88 electrons, and dxy + dx²−y² − (dxz + dyz)/2 − dz² is +0.57, with z along the axis of Vzz. These counts move charge from anions to cations, so they compare only between sites with like neighbours, and to about 0.03 electron. A positive imbalance makes Vzz more positive, but uneven p orbitals, which aren't counted, often outweigh it.", "The remaining notes are on the crystal's structure and ground state.", "Its volume ends 6% smaller than in the measured structure from which it began. The calculation leaves out thermal and zero-point expansion."]}, "run_times": {"this_property": ["r²SCAN+rVV10 single point with electric field gradients (76 atoms, 64 k-points): 36 s on 16 vCPUs (AMD EPYC).", "r²SCAN+rVV10 single point (76 atoms, 64 k-points): 38 s on 16 vCPUs (AMD EPYC).", "Together these used 20 vCPU-minutes."]}}